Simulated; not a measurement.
{"material": "Pm-3m RuAl(110) on Pm-3n V₃Sn(110)", "family": "joints between two conductors", "design": {"substrate": "V3Sn", "film": "RuAl", "fit": 1}, "method": "One abrupt interface between two stoichiometric slabs in vacuum, at 0 K, with the film strained to the substrate. Indices are on the axes of each space group's standard setting. Each crystal was relaxed beforehand in r²SCAN+rVV10 in VASP. The learned potential PET-MAD ranked its faces and endings, and with D3 chose the arrangement, and but for magnetic metals and some other magnets set the film's thinning and inner displacements and each slab's far face, which DFT holds as they are. r²SCAN+rVV10 in our DFT code (PAW, 480 eV, dipole correction) relaxed up to 6 Å on each side of the interface, and the same atoms of each slab alone, for up to three pairs of endings. The values are those of the pair with the highest work of separation less the cost of its two cuts, which is the potential's less what the bare slabs gain in DFT.", "check_against_measurements": {"summary": "The works were compared with published values for 30 pairs. The 6 pairs of solid elements, whose values rest on estimated surface energies, were 0.27 J/m² off (root mean square), but the 24 of a metal on a carbide, nitride or boride, mostly measured as liquid drops and then raised by 28% (the median by which the solid metals' calculated surface energies exceed their liquids' measured surface tensions), were 1.3 J/m² too high on average, and their differences hardly beat predicting none (1.15 against 1.26 J/m²). The work functions of 41 faces, nearly all of elements, were 0.31 eV off, and 0.11 eV too low on average. Works between other compounds, and the distance, are unchecked. About a fifth of the library was added after this comparison: most of its magnets, ordered alloys and semimetals, every crystal of over 24 atoms, and those with Pr, Nd or a noble gas.", "properties": {"work of separation": {"bar": "missed, with an error in a change of 1.18 J/m², against a bar of 0.45 and 1.44 for predicting no change", "least_change_taken_as_resolved": "1.45 J/m²"}, "contact potential": {"bar": "missed, with an error in a change of 0.41 eV, against a bar of 0.30 and 0.82 for predicting no change", "least_change_taken_as_resolved": "0.45 eV"}}}, "warnings": ["Nothing tests how far the two crystals would react in time, or whether this interface could be grown. Other faces, endings or oxygen contents can give very different values."], "caution": "Some of these results are doubtful; see the notes after them.", "substrate": {"formula": "V3Sn", "space_group": "Pm-3n", "lattice_lengths_A": [4.928, 4.928, 4.928], "face": "(110)", "cells_in_the_ending": 1, "outer_planes_before_relaxing": "V₂, V₂ at 0.9 Å, V₂ at 1.7 Å, Sn₂ at 2.6 Å", "on_the_relaxed_bare_face": "each element's outermost atom lies at a depth of 0.0 Å for V and 2.6 Å for Sn", "bare_work_function_eV": 3.83}, "film": {"formula": "RuAl", "space_group": "Pm-3m", "lattice_lengths_A": [2.979, 2.979, 2.979], "face": "(110)", "cells_in_the_ending": 1, "outer_planes_before_relaxing": "RuAl, RuAl at 2.1 Å", "on_the_relaxed_bare_face": "each element's outermost atom lies at a depth of 0.0 Å for Ru and 0.0 Å for Al", "note": "The lattice lengths are the unstrained crystal's, and the bare levels the strained film's.", "bare_work_function_eV": 4.9}, "fit": "3 cells of RuAl(110) on 1 of V₃Sn(110), with [1-11] along [001], in 34.3 Å² and 68 atoms; the film is strained by −4.5% and −4.5% in the plane and +3.3% along its normal", "values": {"work_of_separation_J_per_m2": 5.08, "shortest_distance_across_A": 2.48, "contact_potential_eV": 1.07}, "standard_errors": {}, "definitions": {"work_of_separation_J_per_m2": "The energy to part the interface into two relaxed slabs, with the film still strained.", "shortest_distance_across_A": "The shortest distance between an atom of the substrate and one of the film.", "contact_potential_eV": "The film's work function less the substrate's, on the bare faces that join."}, "search": ["the learned potential PET-MAD, with D3's dispersion, relaxed 30 placings of 3 pairs of endings, and has a work of separation of 5.58 J/m² for this one", "V₃Sn ends, before relaxing and in one cell of its face, in V₂, V₂ at 0.9 Å, V₂ at 1.7 Å, Sn₂ at 2.6 Å", "RuAl ends, before relaxing and in one cell of its face, in RuAl, RuAl at 2.1 Å"], "other_endings": [], "bonding": "shortest distance across 2.48 Å (Ru–V, the film's atom first); contacts within 1.17 times their covalent radii and 0.7 Å of both atoms' shortest: Ru–V 40.8 per nm² at 2.48–2.93 Å, Al–V 23.3 per nm² at 2.56–3.06 Å", "structure": {"cell_A": [[4.928, 0.0, 0.0], [0.0, 6.969, 0.0], [0.0, 0.0, 40.32]], "symbols": "Sn Sn V V V V V V Sn Sn V V V V V V Sn Sn V V V V V V Sn Sn V V V V V V Ru Al Ru Al Ru Al Ru Al Ru Al Ru Al Ru Al Ru Al Ru Al Ru Al Ru Al Ru Al Ru Al Ru Al Ru Al Ru Al Ru Al Ru Al", "substrate_atoms": 32, "positions_from_the_learned_potential_A": [[0.0, 0.01, 7.3], [2.47, 3.47, 7.31], [2.47, 6.14, 8.25], [0.0, 4.31, 8.25], [1.23, 1.74, 9.14], [3.7, 1.74, 9.14], [2.46, 4.41, 9.9], [4.92, 6.04, 9.89], [4.93, 3.49, 10.84], [2.46, 6.97, 10.84], [2.46, 2.61, 11.67], [4.92, 0.87, 11.67], [1.23, 5.23, 12.55], [3.7, 5.23, 12.55], [2.46, 0.87, 13.42], [0.0, 2.61, 13.42], [0.0, 0.0, 14.29], [2.46, 3.48, 14.29], [2.46, 6.09, 15.13], [4.93, 4.37, 15.12], [1.23, 1.74, 15.99], [3.7, 1.75, 16.0], [2.49, 4.35, 16.87], [4.92, 6.12, 16.87], [0.02, 3.52, 17.71], [2.46, 6.95, 17.71], [2.47, 2.62, 18.68], [0.0, 0.87, 18.68], [1.24, 5.24, 19.55], [3.7, 5.23, 19.56], [2.5, 0.9, 20.22], [4.91, 2.58, 20.22], [2.88, 0.58, 33.02], [2.06, 2.91, 33.0], [1.23, 1.74, 30.85], [3.7, 1.74, 30.86], [2.87, 0.58, 28.7], [2.05, 2.91, 28.69], [1.23, 1.74, 26.54], [3.7, 1.74, 26.54], [2.85, 0.56, 24.37], [2.08, 2.93, 24.42], [1.23, 1.75, 22.29], [3.7, 1.75, 22.43], [4.52, 2.91, 33.02], [3.7, 5.23, 33.0], [2.87, 4.07, 30.85], [0.41, 4.07, 30.86], [4.52, 2.91, 28.7], [3.69, 5.23, 28.69], [2.87, 4.07, 26.53], [0.42, 4.08, 26.54], [4.54, 2.94, 24.37], [3.69, 5.23, 24.46], [2.56, 3.61, 21.02], [0.12, 4.32, 22.12], [1.24, 5.23, 33.02], [0.41, 0.58, 33.0], [4.52, 6.39, 30.85], [2.05, 6.39, 30.86], [1.23, 5.23, 28.7], [0.41, 0.58, 28.69], [4.52, 6.39, 26.53], [2.05, 6.38, 26.54], [1.23, 5.23, 24.2], [0.38, 0.56, 24.42], [4.84, 6.85, 21.04], [2.35, 6.14, 22.12]], "relaxed_positions_A": [[0.0, 0.01, 7.3], [2.47, 3.47, 7.31], [2.47, 6.14, 8.25], [0.0, 4.31, 8.25], [1.23, 1.74, 9.14], [3.7, 1.74, 9.14], [2.46, 4.41, 9.9], [4.92, 6.04, 9.89], [4.93, 3.49, 10.84], [2.46, 6.97, 10.84], [2.46, 2.61, 11.67], [4.92, 0.87, 11.67], [1.23, 5.23, 12.55], [3.7, 5.23, 12.55], [2.46, 0.87, 13.42], [0.0, 2.61, 13.42], [0.0, 0.0, 14.29], [2.46, 3.48, 14.29], [2.47, 6.1, 15.15], [4.92, 4.36, 15.15], [1.23, 1.74, 15.99], [3.7, 1.74, 16.01], [2.49, 4.36, 16.88], [4.91, 6.09, 16.88], [0.03, 3.5, 17.73], [2.44, 6.96, 17.73], [2.48, 2.61, 18.7], [-0.02, 0.87, 18.69], [1.23, 5.24, 19.58], [3.7, 5.23, 19.57], [2.49, 0.89, 20.27], [4.91, 2.57, 20.27], [2.88, 0.58, 33.1], [2.06, 2.91, 33.08], [1.23, 1.74, 30.93], [3.7, 1.74, 30.94], [2.88, 0.58, 28.78], [2.05, 2.9, 28.77], [1.23, 1.74, 26.6], [3.7, 1.74, 26.59], [2.83, 0.55, 24.4], [2.1, 2.93, 24.48], [1.23, 1.74, 22.29], [3.69, 1.75, 22.47], [4.52, 2.91, 33.1], [3.7, 5.23, 33.08], [2.88, 4.07, 30.93], [0.41, 4.07, 30.94], [4.52, 2.9, 28.78], [3.7, 5.23, 28.77], [2.88, 4.07, 26.61], [0.42, 4.07, 26.6], [4.56, 2.94, 24.41], [3.7, 5.23, 24.53], [2.58, 3.63, 21.09], [0.11, 4.3, 22.16], [1.24, 5.23, 33.1], [0.41, 0.58, 33.08], [4.52, 6.39, 30.93], [2.05, 6.39, 30.94], [1.23, 5.23, 28.78], [0.41, 0.58, 28.77], [4.52, 6.39, 26.61], [2.04, 6.38, 26.6], [1.23, 5.23, 24.2], [0.37, 0.56, 24.48], [4.82, 6.81, 21.14], [2.36, 6.14, 22.16]], "largest_force_eV_per_A": 0.056}, "notes_on_the_results": {"warnings": ["The joined cell has rearranged, moving an atom of Ru in RuAl by 1.3 Å, and another search could end elsewhere."]}, "run_times": ["structure search with the learned potential PET-MAD and D3 (68 atoms): 154 s on 16 vCPUs (Intel Xeon).", "r²SCAN+rVV10 relaxation of a slab in our DFT code, 3 runs (32 to 68 atoms): 90 to 184 s each on 16 vCPUs (Intel Xeon).", "r²SCAN+rVV10 single point of a slab in our DFT code, 3 runs (32 to 68 atoms): 87 to 334 s each on 16 vCPUs (Intel Xeon)."]}